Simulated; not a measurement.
{"formula": "Cu2CrTe4", "space_group": "P-42m", "property": "one free layer's structure and bands, and the energy to peel it off the crystal", "method": {"name": "r²SCAN+rVV10", "program": "dft", "known_error": "Layers with moments or a Hubbard U are all but untested against measurement, and in our tests of r²SCAN+rVV10 on others its exfoliation energies lay within the wide scatter of measurements for three crystals and 35% under the one measurement for a fourth, and of gapless layers only graphene has been compared, whose work function it put 0.3 eV too low."}, "notes": ["The layer's values leave out spin–orbit coupling.", "The free layer keeps the order of spins that it has within the crystal, and no other was tried.", "r²SCAN can give a metal moments that the real one lacks, so the layer's may be false, and so may the bands that it has with them.", "The shortest contact between the crystal's layers is Te–Te.", "The layer was relaxed with about 14 Å of vacuum between its images, keeping its symmetry, and wasn't tested for distortions or unstable vibrations. Its cell is converged to about 0.3% by its stress, with any steps made between relaxations in fixed cells.", "The space group and the ground state are the bulk crystal's, as are the sizes of the errors in the later notes, though their warnings about the method hold for the layer too.", "The remaining notes are on the crystal's structure and ground state.", "r²SCAN+rVV10 can give a metal moments that are too large, or that the real one lacks, and can choose the wrong order."], "structure": {"free_layer": {"layer_group_in_its_standard_setting": "p-42m", "cell": {"a": 7.971, "b": 7.971, "gamma": 90.0}, "columns": ["element", "x", "y", "height_Å", "moment_within_its_sphere_μB"], "atoms": [["Cu", 0.25, 0.25, 0.0, 0.0], ["Cu", 0.25, 0.75, 0.0, 0.0], ["Cu", 0.75, 0.25, 0.0, 0.0], ["Cu", 0.75, 0.75, 0.0, 0.0], ["Cr", 0.0, 0.5, 0.0, -1.55], ["Cr", 0.5, 0.0, 0.0, 1.55], ["Te", 0.2444, 0.5, -1.561, 0.09], ["Te", 0.2556, 0.0, -1.561, -0.09], ["Te", 0.7444, 0.0, -1.561, -0.09], ["Te", 0.7556, 0.5, -1.561, 0.09], ["Te", 0.0, 0.2556, 1.561, 0.09], ["Te", 0.0, 0.7444, 1.561, 0.09], ["Te", 0.5, 0.2444, 1.561, -0.09], ["Te", 0.5, 0.7556, 1.561, -0.09]], "relaxed_in": "r²SCAN+rVV10"}, "bulk_crystal": {"cell": {"a": 5.623, "c": 5.834}, "sites": [["Cu", "2e", 0.5, 0, 0], ["Cr", "1a", 0, 0, 0], ["Te", "4n", 0.2458, 0.2458, 0.2732]], "relaxed_in": "r²SCAN+rVV10", "starting_structure": "a guess, made by putting other elements into a structure that a learned potential had relaxed, and scaling its cell"}}, "values": {"exfoliation_energy_meV_per_Å2": 28.7, "exfoliation_energy_meV_per_atom": 130, "layer_band_gap_eV": 0.0, "layer_work_function_eV": 4.92, "layer_magnetic_order": "antiferromagnetic", "layer_thickness_between_outermost_nuclei_Å": 3.12, "layer_strain_when_freed_percent": 0.2, "layer_spacing_in_the_crystal_Å": 5.83, "shortest_contact_between_layers_Å": 3.83}, "ground_state": {"method": "r²SCAN+rVV10", "program": "dft", "energy_above_hull_meV_per_atom": 196, "magnetic_order": "antiferromagnetic"}, "notes_on_the_results": {"notes": ["The cell given is the layer's magnetic one, with 2 times the area of its chemical cell."]}, "run_times": {"this_property": ["r²SCAN+rVV10 single point, 6 runs (14 atoms, spin-polarised): from 17 s (49 k-points, cell with vacuum) to 1.7 min (588 k-points) on 16 vCPUs (AMD EPYC), summing to 4.8 min.", "r²SCAN+rVV10 relaxation in a fixed cell, 3 runs (14 atoms, 49 k-points, spin-polarised, cell with vacuum): from 26 s (4 steps) to 32 s (3 steps) on 16 vCPUs (AMD EPYC), summing to 89 s.", "r²SCAN+rVV10 single point with band energies (14 atoms, 49 k-points, bands at 46 k-points, spin-polarised, cell with vacuum): 51 s on 16 vCPUs (AMD EPYC).", "Together these used 1.9 vCPU-hours."]}}